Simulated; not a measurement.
{"material": "amorphous SiO₂/largely crystalline HfO₂ with an oxide layer of 75% Sr and 25% Ca", "family": "dipole layers between amorphous silica and largely crystalline hafnia", "design": {"dopant": "Sr", "codopant": "Ca", "share": 25}, "added_cations_1e14_per_cm2": {"Ca": 1.81, "Sr": 5.44}, "method": "Learned potentials made this structure. NEP89 quenched the two films, and PET-MAD relaxed them, and then, with every mass set to 25 u, melted the middle of the stack at 5000 K, held it at 3200 K for 4.5 ps, cooled it to 1400 K in 9 ps and then to 100 K, and relaxed it. r²SCAN at 500 eV (PAW, Γ point, dipole correction) then relaxed it for up to 12 steps, towards 0.12 eV/Å. Atoms tagged 0 stayed where the potentials put them, and those tagged 2 moved as one body. The undoped stacks' and crystalline oxides' values were calculated beforehand in the DFT code, with the same PAW files. A threshold shift is the vacuum step of a blank, which is the same stack with a layer of HfO₂, less this stack's.", "check_against_measurements": "This method missed its check: for six elements, differences between mean shifts were 0.32 V off, where 0.25 was allowed and predicting no change gives 0.44. That supports a large change's direction, and not its size. The other quantities are unchecked. No measured shift was compared for Ca. Measured with Sr alone, in other stacks: the most negative of five caps of unknown dose (Kirsch et al., Applied Physics Letters, 2008), whose shifts were 0.25 to 0.6 V in size (Sivasubramani et al., VLSI Symposium 2007).", "limits": "There is no silicon channel, gate metal or fixed charge, and the layer was put at the interface by hand. The potentials have no explicit long-range electrostatics. PET-MAD's energies favour large dipoles more than r²SCAN's do, so it probably exaggerates differences between layers. The slab's free faces can set its gap. The melt's height is fixed by an assumed volume for each oxide, which the added thickness mostly repeats.", "note": "This is one small glass. Its step scatters from glass to glass by 0.6 to 1.2 V, depending on the layer, so only the mean of many is a prediction. A state's shares are as the DFT code divides it among the atoms, and another division would give other shares.", "zero_of_the_shifts": "The blank only adds HfO₂ to HfO₂, which should shift nothing, yet its vacuum step lies 0.26 ± 0.05 V from that of the stack with no layer, for an unknown cause. So the zero of these shifts is unsure by about that much, and those from the blank were mostly more negative than the measured ones.", "threshold_shift_of_all_cells_V": {"mean": -1.085, "standard_error": 0.088, "cells": 127, "mean_from_the_stack_with_no_layer": -0.816}, "r2SCAN": {"vacuum_step_hafnia_less_silica_eV": -0.293, "slab_gap_eV": 3.858, "highest_filled_state_shares": {"O": 0.94, "Si": 0.0, "Hf": 0.05, "Sr": 0.0, "Ca": 0.0}, "lowest_empty_state_shares": {"O": 0.42, "Si": 0.01, "Hf": 0.56, "Sr": 0.01, "Ca": 0.0}, "threshold_shift_V": -1.124, "largest_force_left_eV_per_angstrom": 0.103, "dopants": {"Ca": {"effective_coordination_number": 5.22, "oxygen_bond_angstrom": 2.29, "share_of_its_oxygens_on_Si": 0.4, "share_of_its_oxygens_on_Hf": 0.7}, "Sr": {"effective_coordination_number": 5.97, "oxygen_bond_angstrom": 2.563, "share_of_its_oxygens_on_Si": 0.71, "share_of_its_oxygens_on_Hf": 0.43}}, "Si_O_Si_bridges": 40, "oxygens_on_one_Si": 16, "O_O_bonds": 0}, "structure_from_the_learned_potentials": {"cell_angstrom": [10.5, 10.5, 29.0], "elements": "O O O O O O Si O O O O O Si Si O O Si O O Si O O Si Si O O O Si O Si Si O O O O O Si O O O Si O O Si Si Si O Si Si Si Si Si O O Si Si O O O O O Si O O Si O O O O O O O Hf O Hf Hf O Hf Hf Hf O Hf O O O O O O O Hf Hf O Hf Hf O O O O Hf O O O Hf O O O O Hf O O O O O Hf O O O Hf Hf Hf O Hf O O O Hf Hf O O O O O O O O O O Hf Hf O O O Hf O Sr O O Sr O Sr O Sr Sr Ca O O O Ca Sr O", "tags": "1101110100001111010000111111010101100110101000101111100111111001100000012111212122221221212121112122112121121112211121111222212211221222212111221111111111111111", "positions_angstrom": [[0.77, 5.76, 14.245], [7.096, 1.39, 11.795], [5.738, 10.232, 6.332], [5.982, 5.705, 13.595], [8.672, 6.135, 13.68], [4.938, 1.665, 10.255], [6.43, 6.566, 7.561], [10.421, 6.018, 11.698], [1.25, 0.537, 7.446], [0.655, 1.933, 5.325], [3.642, 8.702, 6.771], [6.142, 5.999, 9.082], [1.783, 0.952, 14.432], [5.255, 7.142, 9.998], [10.042, 1.364, 9.099], [9.189, 0.07, 13.123], [0.728, 7.141, 7.962], [2.286, 1.81, 9.473], [9.621, 7.134, 5.415], [8.644, 1.46, 8.3], [10.139, 5.967, 7.719], [3.02, 0.403, 5.653], [4.738, 6.62, 13.195], [6.336, 1.991, 16.363], [8.676, 7.542, 10.593], [7.096, 8.716, 12.535], [1.98, 0.97, 16.067], [2.296, 5.488, 14.78], [0.461, 9.756, 5.22], [7.611, 8.739, 11.035], [0.999, 1.764, 8.482], [4.659, 8.047, 13.94], [2.16, 6.698, 7.309], [0.727, 7.4, 9.596], [4.837, 6.636, 11.484], [4.944, 6.432, 6.846], [1.363, 0.512, 5.829], [7.56, 2.286, 9.3], [7.741, 2.042, 15.676], [7.773, 0.113, 8.074], [3.608, 0.804, 9.699], [8.379, 9.39, 5.903], [9.735, 1.938, 11.57], [7.14, 9.61, 6.96], [4.124, 10.233, 6.71], [3.674, 7.267, 7.482], [6.079, 3.7, 11.142], [10.28, 2.947, 6.31], [10.055, 5.519, 13.218], [10.326, 9.435, 13.412], [8.636, 0.781, 11.789], [10.307, 7.45, 10.937], [9.677, 3.942, 13.086], [0.056, 8.493, 7.366], [9.87, 8.713, 5.914], [6.442, 2.289, 10.52], [1.324, 9.993, 13.866], [5.388, 3.283, 15.968], [3.318, 5.811, 13.512], [9.695, 8.633, 14.619], [0.619, 1.949, 13.93], [9.252, 5.818, 6.363], [8.962, 2.128, 6.848], [6.219, 8.446, 10.179], [0.236, 2.78, 12.571], [9.746, 4.379, 5.719], [3.961, 7.389, 9.077], [6.796, 8.162, 7.624], [7.65, 5.815, 6.768], [4.055, 0.388, 8.204], [0.745, 3.134, 7.626], [3.382, 10.208, 10.801], [5.255, 6.665, 22.25], [0.127, 4.454, 18.067], [5.179, 0.304, 18.471], [8.979, 5.652, 18.383], [5.255, 2.781, 23.723], [7.032, 8.476, 19.696], [3.505, 4.077, 23.353], [3.531, 2.45, 16.099], [1.755, 2.782, 23.726], [7.006, 9.328, 23.351], [0.005, 0.298, 21.965], [7.005, 2.828, 21.769], [6.676, 9.501, 17.951], [5.258, 8.033, 23.721], [5.255, 10.474, 23.775], [6.623, 1.898, 18.015], [3.503, 2.826, 21.768], [1.837, 5.612, 18.53], [3.505, 9.328, 23.351], [1.835, 6.912, 20.17], [7.003, 4.077, 23.353], [0.011, 2.989, 19.635], [5.68, 6.56, 16.604], [0.205, 6.927, 18.3], [3.505, 0.3, 21.961], [1.824, 4.192, 19.948], [8.753, 6.664, 22.251], [0.009, 8.078, 21.764], [8.674, 6.429, 16.581], [5.177, 1.6, 20.11], [0.006, 9.325, 23.352], [1.816, 1.633, 20.091], [3.506, 5.55, 21.964], [3.306, 1.482, 14.041], [2.61, 3.954, 15.158], [1.755, 6.664, 22.249], [3.489, 6.93, 18.281], [3.534, 9.632, 17.989], [7.108, 4.67, 18.11], [8.756, 8.033, 23.722], [8.755, 10.474, 23.78], [7.107, 3.148, 19.673], [0.315, 9.497, 17.765], [1.53, 3.387, 11.923], [0.006, 2.825, 21.771], [1.699, 0.409, 18.289], [0.003, 8.451, 19.609], [3.537, 3.045, 19.682], [0.219, 1.738, 18.107], [5.256, 1.414, 22.25], [3.506, 8.077, 21.766], [1.755, 5.223, 23.776], [5.255, 5.224, 23.778], [5.204, 5.611, 18.267], [1.755, 1.414, 22.253], [8.756, 2.783, 23.726], [5.258, 4.135, 19.836], [8.594, 6.965, 19.926], [8.752, 5.223, 23.779], [7.004, 5.55, 21.963], [5.527, 6.91, 19.865], [7.009, 8.078, 21.765], [1.755, 8.032, 23.72], [7.008, 0.302, 21.963], [1.756, 10.473, 23.778], [3.459, 8.349, 19.702], [0.004, 4.077, 23.355], [3.477, 1.753, 18.055], [5.196, 9.459, 20.032], [1.759, 9.5, 19.867], [8.757, 1.415, 22.254], [0.003, 5.55, 21.965], [7.399, 4.665, 15.404], [2.307, 6.493, 16.037], [8.435, 10.1, 10.665], [3.76, 3.471, 12.34], [0.142, 8.612, 12.014], [4.869, 10.093, 12.585], [8.792, 9.471, 19.693], [7.37, 7.831, 14.831], [7.505, 5.417, 11.623], [4.025, 8.0, 16.275], [8.699, 1.763, 20.058], [5.174, 0.823, 16.244], [8.833, 4.217, 19.904], [0.166, 7.501, 16.148], [8.783, 0.46, 17.66], [3.482, 4.352, 17.925]]}, "structure_after_r2SCAN": {"cell_angstrom": [10.5, 10.5, 29.0], "elements": "O O O O O O Si O O O O O Si Si O O Si O O Si O O Si Si O O O Si O Si Si O O O O O Si O O O Si O O Si Si Si O Si Si Si Si Si O O Si Si O O O O O Si O O Si O O O O O O O Hf O Hf Hf O Hf Hf Hf O Hf O O O O O O O Hf Hf O Hf Hf O O O O Hf O O O Hf O O O O Hf O O O O O Hf O O O Hf Hf Hf O Hf O O O Hf Hf O O O O O O O O O O Hf Hf O O O Hf O Sr O O Sr O Sr O Sr Sr Ca O O O Ca Sr O", "tags": "1101110100001111010000111111010101100110101000101111100111111001100000012111212122221221212121112122112121121112211121111222212211221222212111221111111111111111", "positions_angstrom": [[1.052, 5.604, 13.96], [7.097, 1.214, 11.708], [5.738, 10.232, 6.332], [6.27, 5.625, 13.411], [8.961, 6.164, 13.513], [4.944, 1.735, 10.168], [6.43, 6.566, 7.561], [10.474, 5.792, 11.457], [1.25, 0.537, 7.446], [0.655, 1.933, 5.325], [3.642, 8.702, 6.771], [6.142, 5.999, 9.082], [2.005, 0.775, 14.183], [5.278, 7.147, 9.972], [10.046, 1.358, 9.087], [9.296, -0.068, 13.014], [0.728, 7.141, 7.962], [2.288, 1.782, 9.47], [9.621, 7.134, 5.415], [8.644, 1.46, 8.3], [10.139, 5.967, 7.719], [3.02, 0.403, 5.653], [4.954, 6.446, 13.079], [6.722, 1.549, 15.871], [8.73, 7.455, 10.475], [7.242, 8.596, 12.493], [2.344, 0.721, 15.785], [2.511, 5.15, 14.56], [0.461, 9.756, 5.22], [7.689, 8.656, 10.981], [0.999, 1.764, 8.482], [4.802, 7.851, 13.84], [2.16, 6.698, 7.309], [0.788, 7.406, 9.574], [4.907, 6.547, 11.408], [4.944, 6.432, 6.846], [1.363, 0.512, 5.829], [7.581, 2.292, 9.282], [8.104, 1.619, 15.144], [7.773, 0.113, 8.074], [3.634, 0.799, 9.701], [8.379, 9.39, 5.903], [9.689, 1.893, 11.546], [7.14, 9.61, 6.96], [4.124, 10.233, 6.71], [3.674, 7.267, 7.482], [6.185, 3.615, 11.21], [10.28, 2.947, 6.31], [10.244, 5.381, 13.036], [10.406, 9.318, 13.391], [8.668, 0.664, 11.738], [10.337, 7.315, 10.883], [9.761, 3.824, 13.141], [0.056, 8.493, 7.366], [9.87, 8.713, 5.914], [6.477, 2.23, 10.513], [1.456, 9.832, 13.658], [5.776, 2.872, 15.538], [3.59, 5.56, 13.39], [9.823, 8.724, 14.751], [0.783, 1.765, 13.791], [9.252, 5.818, 6.363], [8.962, 2.128, 6.848], [6.257, 8.434, 10.163], [0.274, 2.654, 12.52], [9.746, 4.379, 5.719], [3.961, 7.389, 9.077], [6.796, 8.162, 7.624], [7.65, 5.815, 6.768], [4.055, 0.388, 8.204], [0.745, 3.134, 7.626], [3.477, 10.221, 10.822], [5.726, 6.193, 21.835], [0.526, 3.989, 17.667], [5.647, -0.163, 18.022], [9.39, 5.186, 18.043], [5.726, 2.309, 23.308], [7.497, 8.012, 19.272], [3.976, 3.605, 22.938], [3.89, 2.219, 15.854], [2.226, 2.31, 23.311], [7.478, 8.856, 22.936], [0.476, -0.174, 21.55], [7.476, 2.356, 21.354], [7.107, 8.996, 17.456], [5.729, 7.562, 23.306], [5.726, 10.002, 23.36], [7.06, 1.417, 17.518], [3.974, 2.355, 21.353], [2.236, 5.183, 18.103], [3.976, 8.856, 22.936], [2.254, 6.479, 19.757], [7.474, 3.606, 22.938], [0.424, 2.527, 19.229], [6.039, 6.119, 16.252], [0.604, 6.459, 17.928], [3.976, -0.172, 21.546], [2.284, 3.739, 19.498], [9.224, 6.192, 21.836], [0.48, 7.606, 21.35], [8.981, 6.103, 16.334], [5.7, 1.129, 19.68], [0.477, 8.853, 22.937], [2.273, 1.184, 19.687], [3.978, 5.078, 21.549], [3.488, 1.273, 13.676], [2.806, 3.602, 14.824], [2.226, 6.192, 21.834], [3.958, 6.418, 17.988], [3.964, 9.175, 17.599], [7.54, 4.169, 17.702], [9.227, 7.561, 23.307], [9.226, 10.002, 23.365], [7.541, 2.621, 19.25], [0.843, 9.011, 17.369], [1.481, 3.346, 11.798], [0.477, 2.353, 21.356], [2.142, -0.025, 17.923], [0.464, 7.992, 19.223], [3.972, 2.578, 19.293], [0.604, 1.236, 17.746], [5.728, 0.942, 21.836], [3.978, 7.605, 21.351], [2.226, 4.751, 23.361], [5.726, 4.752, 23.363], [5.66, 5.136, 17.906], [2.226, 0.942, 21.838], [9.228, 2.311, 23.311], [5.678, 3.658, 19.424], [9.068, 6.506, 19.583], [9.223, 4.751, 23.364], [7.475, 5.078, 21.548], [6.056, 6.423, 19.463], [7.48, 7.606, 21.35], [2.226, 7.56, 23.305], [7.479, -0.17, 21.548], [2.227, 10.001, 23.364], [3.89, 7.919, 19.326], [0.475, 3.606, 22.94], [3.956, 1.271, 17.696], [5.671, 8.996, 19.588], [2.214, 9.065, 19.513], [9.228, 0.943, 21.839], [0.474, 5.078, 21.55], [7.74, 4.362, 15.046], [2.528, 6.031, 15.904], [8.527, 10.003, 10.588], [3.762, 3.284, 12.105], [0.145, 8.344, 12.08], [5.002, 9.979, 12.639], [9.247, 9.004, 19.193], [7.547, 7.66, 14.825], [7.657, 5.343, 11.461], [4.306, 7.533, 16.036], [9.131, 1.288, 19.647], [5.556, 0.39, 15.76], [9.245, 3.739, 19.528], [0.421, 7.178, 15.838], [9.267, -0.079, 17.017], [3.902, 3.829, 17.422]]}, "run_times": ["melt and quench of 2 cells with the learned potential PET-MAD, 64 runs (160 atoms): 2,532 to 5,174 s each on 4 vCPUs (AMD EPYC, Intel Xeon).", "r²SCAN relaxation, 127 runs (160 atoms): 103 to 1,049 s each on 16 vCPUs (AMD EPYC, Intel Xeon).", "HSE06 single point, 4 runs (160 atoms): 415 to 643 s each on 16 vCPUs (AMD EPYC)."]}